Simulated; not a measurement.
{"formula": "V6C3N", "space_group": "R3", "property": "optical response and colour of a metal", "method": {"name": "r²SCAN", "program": "dft", "known_error": "In our tests on 21 metals, its reflectance near 633 nm missed the measured one by 4 percentage points in the median, but by 19 to 28 in copper, TiN and AuAl₂, and in an earlier test by 38 in VN."}, "notes": ["The spectrum is that of independent particles, without local fields or spin–orbit coupling. The free electrons' damping isn't calculated, but taken as 0.1 eV. The transitions between bands are smeared by 0.1 eV, and their lifetimes, which would smooth peaks and dips, are left out.", "A reflectance is a flat surface's at normal incidence, and the colour is that of its mirror reflection in daylight. They and ε are means over polarisations. The film is free-standing and has that mean ε, and the sunlight is AM1.5G. The sphere is far smaller than the wavelength, and a value for a range is a mean over photon energy.", "The lowest plasmon is taken as the first energy at which ε₁ rises through zero with an ε₂ under 2, or under 5 if that zero is sharp. The strongest peak of energy loss can lie far higher. Over 8 eV ε₁ often grazes zero, so the plasmon can be many eV wide, and another zero could have counted. Its energy hasn't been tested against measurement."], "values": {"unscreened_plasma_energy_of_free_electrons_eV": 3.23, "least_unscreened_plasma_energy_over_polarisations_eV": 2.75, "polarisation_of_plasmon_and_onset": "along c", "lowest_plasmon_eV": 13.38, "interband_onset_eV": null, "reflectance_percent": {"450 nm": 56, "550 nm": 58, "633 nm": 58, "650 nm": 58}, "permittivity_at_633_nm": {"ε1": -1.9, "ε2": 25}, "interband_ε2": {"0.5 eV": 64, "0.75 eV": 58, "1 eV": 43, "1.25 eV": 42, "1.5 eV": 35, "2 eV": 24, "3 eV": 12, "5 eV": 12}, "plasmonic_quality_−ε1/ε2_at_633_nm": 0.08, "colour_CIELAB": {"L*": 80, "a*": 0, "b*": 3, "C*": 3}, "sunlight_absorbed_by_an_opaque_piece_percent": 40, "daylight_through_a_10_nm_film_percent": 20, "width_of_hyperbolic_range_eV": 0.0, "absorption_of_a_small_sphere_in_water_um2_per_um3": {"400 to 700 nm": 15, "700 to 1350 nm": 3.9}, "mean_interband_ε2_from_800_to_2500_nm": 48}, "structure": {"cell": {"a": 5.024, "c": 13.797}, "sites": [["V", "9b", 0.0013, 0.6814, 0], ["V", "9b", 0.0044, 0.3246, 0.4999], ["C", "3a", 0, 0, 0.0945], ["C", "3a", 0, 0, 0.4068], ["C", "3a", 0, 0, 0.5928], ["N", "3a", 0, 0, 0.9066]], "relaxed_in": "r²SCAN", "starting_structure": "a calculated one from the Alexandria database"}, "ground_state": {"method": "r²SCAN", "program": "dft", "energy_above_hull_meV_per_atom": 62, "magnetic_order": "none"}, "notes_on_the_results": {"notes": ["The free electrons' plasma energy is 3.23 eV (2.8 across c and 4.0 along c). The plasmon is given for light polarised along c, where the crystal conducts best. That polarisation's ε₁ first rises through zero at 0.67 eV, but with an ε₂ of 65 that is too damped to count as a plasmon. The lowest zero that is sharp, or has little loss, is the plasmon at 13.38 eV.", "Up to 8 eV, the mean ε₂ of the transitions between bands has a local peak of 14 at 5.6 eV. For light polarised along c, the ε₂ of the transitions between bands is already over 1 at 0.3 eV, the lowest energy that is looked at, so no onset is given. A clear window, in which it stays under 1 just above the plasmon, is looked for only where the plasmon lies under 5 eV.", "At 633 nm, by axis, ε is 1.0 + 23i across c and −7.6 + 28i along c. Depending on the polarisation, it reflects 55% across c and 64% along c, a contrast of 9 points.", "The absorption of a small sphere of it in water has no strong, clear peak between 0.5 and 5 eV, but rises to 37 μm² per μm³ by 5 eV. The sphere's plasmon needs ε₁ near −3.5 and a small ε₂.", "From 0.78 eV to 1.26 eV, ε₁ is negative for one polarisation and positive for another, and that is the widest of several such stretches. But to count as hyperbolic it has to be larger in size than ε₂ in both, and no such range is 0.05 eV wide. Within that stretch it comes nearest at 0.92 eV, where ε is 5.8 + 44i across c and −4.0 + 54i along c."]}, "run_times": {"this_property": ["r²SCAN single point with independent-particle optics (10 atoms, 9×9×9 k-mesh, 114 bands, k·p interpolation between the k-points): 1.7 min on 4 vCPUs (AMD EPYC)."]}}